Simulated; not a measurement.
{"material": "amorphous SiO₂", "defect": "Ca in place of Si", "method": "These results are calculated by density functional theory, in the hybrid HSE06 unless a key names another functional. The film is modelled by 6 periodic cells, with no surface, which were chosen from 12 for a low energy, a wide gap and few dangling bonds. First the learned potential PET-MAD-S 1.6 quenched them from the melt at about 80 K/ps, with springs to keep hot anions from pairing. r²SCAN then aged each by keeping whichever of over 100 local disturbances lowered it, and r²SCAN+rVV10 relaxed it to zero stress. Plain r²SCAN then relaxed its atoms once more. Each site is a random Si atom of a cell. The film only relaxes about the defect, and isn't melted or annealed with it, so an impurity that was there during growth may be bonded otherwise. Our plane-wave PAW DFT code relaxed each charge at fixed volume and spin, first in r²SCAN (500 eV) from distorted starts and from the neighbouring charges' structures, and then in HSE06 (450 eV) from the best of those, at the k-point (¼, ¼, ¼), with Γ too for the band edges. Spin–orbit coupling and zero-point motion are left out. Charged cells have Kumagai and Oba's correction, and vertical levels that of Gake et al., both in our own code, with the film's dielectric constants from perturbation theory in r²SCAN, at Γ in one to three of its cells.", "known_error": "In our tests, mostly on vacancies, H and main-group guests in oxides and nitrides, a site's thermodynamic level in HSE06 moved by 0.05 eV in VASP at the same structures (root mean square), by 0.2 in a cell four times as large, and by 0.2 with 60% more starts, which moved a mean of six sites by 0.1. Most hardly moved, and a few by 1 eV or more. Those starts moved HSE06's vertical levels by 0.4 eV, and formation energies in both HSE06 and r²SCAN by 0.2, apart from two sites in Si₃N₄. Where we compared them, HSE06's gaps of such cells lay from about 1.5 eV under measured ones (SiO₂ and AlN) to about 1 over (Nb₂O₅), so whether a level near an edge is in a real film's gap isn't settled.", "check_against_measurements": "In HSE06, eleven vertical levels in amorphous oxides were 0.9 eV from measured absorption, photoemission and detrapping energies (root mean square), which misses our bar of 0.6, though an absorption also has the attraction that these leave out. The error in a change was 1.2 eV, against 2.1 for predicting none. HSE06's thermodynamic levels in two silicate glasses failed against redox potentials in melts: under 80% of pairs were in order, and changes were worse than predicting none. A melt compensates each charge and these cells don't, and the errors follow the defect's charge, by about 1 eV for each unit.", "warnings": ["Some of these results are doubtful; see the notes after them."], "definitions": "A level is the Fermi level at which two relaxed charges are equal in energy, whatever barrier lies between them. A vertical level keeps the atoms of its first charge, and has no attraction between electron and hole. Each method's edges are its own highest filled and lowest empty levels of the same cell with nothing added. They can be tail states, and they and the film's own traps can lie on the miscoordinated atoms that a fast quench leaves. U is the level at which a charge gains an electron less that at which it loses one. It is given only at sites where every carrier is on or beside the defect, and the spin on the Ca changes in both steps with no bond between anions made or broken, so its mean needn't be the difference of the mean levels. A carrier counts as spread if under about half of it lies in a sphere of 15 atoms' volume. So small a cell can't hold a shallow, hydrogen-like state. A state with no unpaired electron is spin-restricted. Each method has its own state of each charge, which is the lowest that it found, except that one with a spread carrier has to be 0.7 eV lower to count, and one with a carrier trapped elsewhere 0.5 eV. Charges that weren't tried can be lower, as the film itself can trap further carriers. A bond is any contact within 0.45 Å of the covalent radii's sum that no third atom bridges at over 80°. Formation energies have the Fermi level at the method's own valence edge, and exchange atoms with fcc Ca and Si. They leave out what the glass itself gained, where undoing the defect shows a gain. If the Ca held all the change, its formal valence would be the charge plus 4. An atom's spin or share is that in its Voronoi cell.", "charges_tried": ["0", "−1", "−2"], "site": "1 of 6", "place_angstrom": [8.43, 8.43, 2.76], "bonds_of_the_Si_that_was_there_in_r2scan": "O at 1.59, O at 1.60, O at 1.60, O at 1.61 Å", "the_host_cells_atoms_by_number_of_bonds_in_r2scan": {"O": {"2": 72}, "Si": {"4": 36}}, "structure_before_relaxing_made_from_the_r2scan_host": {"lattice_angstrom": [[11.376, -0.183, 0.083], [-0.183, 11.779, 0.377], [0.083, 0.377, 11.96]], "positions_angstrom": {"O1": [1.97, 9.82, 11.91], "O2": [2.3, 9.64, 4.19], "O3": [10.48, 2.21, 10.49], "O4": [1.3, 4.61, 3.98], "O5": [5.87, 3.27, 6.01], "O6": [4.55, 8.43, 3.78], "O7": [4.61, 11.02, 4.01], "O8": [11.03, 9.3, 10.87], "O9": [1.16, 7.24, 3.78], "O10": [1.61, 10.75, 9.49], "O11": [3.93, 6.27, 11.7], "O12": [4.97, 10.13, 6.44], "O13": [10.45, 5.49, 7.13], "O14": [9.49, 6.19, 12.12], "O15": [6.29, 6.56, 4.25], "O16": [8.74, 8.62, 4.32], "O17": [3.85, 6.69, 9.14], "O18": [0.23, 9.35, 2.57], "O19": [5.28, 1.68, 1.22], "O20": [6.49, 10.69, 10.13], "O21": [9.2, 9.83, 6.56], "O22": [8.81, 4.47, 2.39], "O23": [4.32, 10.02, 8.95], "O24": [0.41, 2.1, 4.07], "O25": [6.4, 5.69, 6.76], "O26": [2.71, 11.08, 7.15], "O27": [5.01, 6.68, 1.91], "O28": [6.47, 3.86, 8.61], "O29": [10.86, 10.85, 0.69], "O30": [0.01, 9.15, 5.22], "O31": [6.12, 5.9, 10.27], "O32": [1.33, 6.48, 8.06], "O33": [1.57, 1.25, 7.79], "O34": [4.58, 4.18, 1.63], "O35": [8.68, 10.7, 11.4], "O36": [2.53, 0.57, 12.23], "O37": [7.26, 2.81, 3.79], "O38": [0.4, 1.68, 1.44], "O39": [8.39, 0.94, 9.36], "O40": [8.34, 3.88, 6.79], "O41": [9.13, 7.06, 2.36], "O42": [0.98, 3.34, 6.29], "O43": [11.14, 4.56, 11.08], "O44": [3.51, 9.99, 1.9], "O45": [5.22, 8.38, 10.73], "O46": [10.27, 3.97, 5.01], "O47": [10.62, 11.44, 3.35], "O48": [2.98, 8.46, 7.41], "O49": [6.85, 8.41, 2.46], "O50": [8.49, 4.7, 10.19], "O51": [8.59, 6.02, 5.35], "O52": [1.84, 8.19, 9.87], "O53": [10.85, 8.11, 7.69], "O54": [10.34, 6.46, 9.56], "O55": [6.0, 0.86, 5.24], "O56": [10.48, 1.89, 7.87], "O57": [2.49, 5.82, 1.98], "O58": [6.36, 3.37, 11.1], "O59": [7.77, 2.43, 1.17], "O60": [2.82, 2.29, 1.79], "O61": [9.56, 1.97, 2.91], "O62": [0.11, 10.85, 7.28], "O63": [9.08, 9.69, 2.03], "O64": [10.58, 11.65, 9.97], "O65": [0.95, 3.55, 8.92], "O66": [7.04, 0.82, 11.59], "O67": [11.23, 5.51, 2.11], "O68": [4.67, 2.54, 3.69], "O69": [4.29, 10.86, 11.42], "O70": [7.08, 10.49, 5.05], "O71": [1.66, 2.88, 11.32], "O72": [7.17, 8.11, 6.27], "Si73": [10.99, 1.27, 2.9], "Si74": [2.52, 7.44, 8.6], "Si75": [9.83, 5.47, 10.72], "Si76": [10.29, 10.69, 11.25], "Si77": [1.83, 1.63, 0.7], "Si78": [5.08, 9.95, 10.34], "Si79": [6.75, 4.14, 7.05], "Si80": [5.96, 2.37, 4.67], "Si81": [9.43, 4.84, 6.08], "Si82": [3.73, 9.78, 3.46], "Si83": [5.6, 11.08, 5.29], "Si84": [8.33, 2.94, 2.59], "Si85": [7.11, 6.62, 5.65], "Si86": [11.09, 6.58, 8.14], "Si87": [2.96, 10.51, 0.49], "Si88": [1.41, 11.43, 8.04], "Si89": [4.35, 2.66, 2.11], "Si90": [10.75, 9.39, 6.72], "Si91": [0.4, 3.38, 10.44], "Si92": [3.75, 9.9, 7.46], "Si93": [4.8, 6.82, 10.46], "Si94": [0.4, 3.55, 4.8], "Si95": [1.25, 9.54, 10.5], "Si96": [0.92, 8.83, 3.95], "Si97": [9.98, 1.26, 9.28], "Si98": [6.57, 1.88, 0.26], "Si99": [9.66, 5.68, 1.75], "Si100": [1.19, 5.85, 2.94], "Si101": [0.66, 2.57, 7.66], "Si102": [8.03, 9.31, 5.59], "Si103": [5.67, 7.51, 3.1], "Si104": [7.53, 11.69, 10.82], "Si105": [10.56, 10.31, 2.19], "Si106": [3.94, 5.63, 1.33], "Si107": [6.88, 4.48, 10.05], "Ca108": [8.43, 8.43, 2.76]}}, "gap_in_hse06_ev": 7.56, "gap_in_r2scan_ev": 6.42, "levels": [{"charges": "0/−1", "above_valence_edge_in_hse06_ev": 3.4, "below_conduction_edge_in_hse06_ev": 4.16, "above_valence_edge_in_r2scan_ev": 2.26, "notes_on_hse06": ["Here the spin changes on the atoms beside the Ca, and hardly on the Ca itself."]}, {"charges": "−1/−2", "above_valence_edge_in_hse06_ev": 3.36, "below_conduction_edge_in_hse06_ev": 4.2, "above_valence_edge_in_r2scan_ev": 2.58, "notes_on_hse06": ["Here the spin changes on the atoms beside the Ca, and hardly on the Ca itself."]}, {"charges": "0/−2", "above_valence_edge_in_hse06_ev": 3.38, "below_conduction_edge_in_hse06_ev": 4.18, "above_valence_edge_in_r2scan_ev": 2.42}], "vertical_levels": [{"from_charge": "−1", "to_charge": "−2", "above_valence_edge_in_hse06_ev": 5.62, "below_conduction_edge_in_hse06_ev": 1.94}], "states_in_hse06": [{"charge": "0", "unpaired_electrons": 0, "carriers": "on or beside the defect", "lowest_of_the_charges_tried_at_fermi_levels": "below 3.38 eV", "formation_energy_in_r2scan_ev": 5.03, "bonds_of_the_added_Ca": "O at 2.08, O at 2.13, O at 2.50, O at 2.55, O at 2.58 Å", "new_bonds_between_anions": ["O16–O63 at 1.42 Å"], "other_minima": [{"uncorrected_energy_over_this_in_hse06_ev": 0.57, "unpaired_electrons": 0}], "unpaired_electrons_tried_in_either_method": [0, 2], "starts": {"HSE06": 2, "r²SCAN": 23}, "largest_force_ev_per_angstrom": 0.014, "relaxed_positions_of_atoms_that_moved_over_0.15_angstrom": {"O1": [1.94, 10.07, 11.85], "O2": [2.48, 9.12, 4.12], "O3": [10.41, 2.35, 10.57], "O5": [5.92, 3.39, 5.92], "O6": [5.05, 8.78, 3.49], "O7": [4.34, 11.07, 4.24], "O8": [11.01, 9.3, 11.03], "O9": [1.04, 6.99, 3.46], "O10": [1.4, 10.59, 9.28], "O11": [4.0, 6.52, 11.9], "O12": [5.08, 10.12, 6.57], "O13": [10.41, 5.64, 7.13], "O15": [6.39, 6.58, 3.96], "O16": [8.6, 8.92, 3.71], "O17": [3.7, 6.52, 9.31], "O21": [9.29, 9.92, 6.07], "O22": [8.58, 4.42, 2.36], "O23": [4.22, 10.31, 9.02], "O24": [0.39, 2.02, 4.24], "O25": [6.48, 5.86, 6.53], "O26": [2.68, 10.92, 7.02], "O27": [4.2, 6.56, 2.58], "O28": [6.39, 4.07, 8.5], "O29": [10.56, 10.73, 1.0], "O30": [0.16, 8.82, 5.24], "O32": [1.2, 6.68, 8.13], "O33": [1.63, 1.14, 7.7], "O35": [8.65, 10.54, 11.47], "O36": [2.65, 0.75, 12.04], "O37": [7.35, 2.56, 3.81], "O38": [0.55, 1.37, 1.63], "O39": [8.48, 0.83, 9.43], "O41": [9.45, 7.0, 2.3], "O43": [11.15, 4.72, 10.86], "O44": [3.35, 10.25, 1.98], "O45": [5.21, 8.38, 10.49], "O47": [10.53, 11.41, 3.65], "O48": [3.15, 8.41, 7.63], "O49": [6.33, 7.63, 1.46], "O51": [8.69, 6.03, 5.17], "O52": [1.87, 8.19, 10.05], "O53": [10.64, 8.27, 7.68], "O54": [10.18, 6.66, 9.56], "O55": [5.84, 0.92, 5.37], "O56": [10.56, 1.79, 8.0], "O57": [2.19, 5.31, 1.68], "O58": [6.47, 3.27, 10.97], "O59": [7.8, 2.28, 1.16], "O61": [9.7, 2.03, 2.82], "O62": [0.09, 10.87, 7.01], "O63": [8.87, 9.72, 2.57], "O64": [10.67, 11.75, 10.33], "O65": [1.08, 3.37, 9.03], "O67": [11.09, 4.93, 2.1], "O69": [4.4, 10.79, 11.56], "O70": [7.0, 10.7, 4.92], "O71": [1.51, 3.05, 11.56], "O72": [7.35, 8.21, 5.8], "Si73": [11.04, 1.21, 3.04], "Si74": [2.49, 7.43, 8.75], "Si76": [10.28, 10.69, 11.45], "Si79": [6.75, 4.32, 6.95], "Si85": [7.21, 6.68, 5.32], "Si86": [10.96, 6.76, 8.15], "Si88": [1.37, 11.34, 7.86], "Si90": [10.74, 9.37, 6.51], "Si96": [0.99, 8.54, 3.88], "Si97": [10.03, 1.27, 9.44], "Si99": [9.62, 5.54, 1.8], "Si100": [1.07, 5.52, 2.8], "Si102": [8.04, 9.51, 5.15], "Si103": [5.57, 7.4, 2.81], "Si105": [10.46, 10.24, 2.54], "Si106": [3.76, 5.56, 1.42], "Ca108": [8.28, 8.01, 0.84]}}, {"charge": "−1", "unpaired_electrons": 1, "carriers": "on or beside the defect", "formation_energy_in_r2scan_ev": 7.28, "correction_included_in_hse06_ev": 0.16, "bonds_of_the_added_Ca": "O at 2.19, O at 2.25, O at 2.30, O at 2.45, O at 2.50, O at 2.76 Å", "atoms_with_most_spin": [{"atom": "O41", "spin": 0.56, "from_the_added_atom_angstrom": 2.3, "bonds": "Si at 1.62, Ca at 2.30 Å"}, {"atom": "O49", "spin": 0.4, "from_the_added_atom_angstrom": 2.2, "bonds": "Si at 1.61, Ca at 2.19 Å"}], "unpaired_electrons_tried_in_either_method": [1], "starts": {"HSE06": 3, "r²SCAN": 14}, "largest_force_ev_per_angstrom": 0.007, "relaxed_positions_of_atoms_that_moved_over_0.15_angstrom": {"O1": [2.22, 9.73, 11.98], "O2": [2.82, 9.0, 4.17], "O3": [10.25, 2.29, 10.37], "O4": [1.35, 4.41, 3.89], "O5": [5.8, 3.4, 5.8], "O6": [4.96, 8.45, 2.7], "O7": [4.9, 10.69, 4.02], "O8": [11.14, 9.48, 11.19], "O9": [1.1, 6.99, 4.03], "O10": [1.78, 10.76, 9.64], "O12": [5.13, 10.15, 6.52], "O15": [6.5, 6.75, 3.98], "O16": [9.13, 9.38, 3.79], "O17": [3.68, 6.59, 9.23], "O18": [0.39, 9.32, 3.1], "O19": [5.16, 1.66, 1.05], "O20": [6.83, 10.31, 10.41], "O21": [9.59, 9.99, 6.26], "O22": [8.68, 4.34, 2.25], "O23": [4.63, 10.21, 9.04], "O24": [0.29, 2.0, 4.16], "O25": [6.58, 5.88, 6.44], "O26": [2.88, 11.14, 7.31], "O27": [4.91, 5.9, 2.21], "O28": [6.46, 4.06, 8.38], "O29": [11.56, 11.53, 0.6], "O30": [0.64, 9.02, 5.65], "O32": [1.26, 6.65, 7.99], "O33": [1.73, 1.29, 7.93], "O34": [3.73, 3.78, 1.36], "O35": [8.87, 11.0, 11.69], "O36": [2.8, 0.62, 11.69], "O37": [7.06, 2.75, 3.61], "O38": [0.25, 1.91, 1.49], "O39": [8.44, 0.71, 9.22], "O40": [8.31, 3.94, 6.6], "O41": [8.96, 7.05, 2.33], "O44": [3.34, 10.41, 2.02], "O48": [3.15, 8.56, 7.64], "O49": [6.98, 7.35, 1.4], "O51": [8.81, 6.02, 5.1], "O53": [10.65, 8.19, 7.8], "O55": [5.83, 0.89, 5.17], "O56": [10.57, 1.68, 7.84], "O57": [2.27, 5.91, 1.93], "O58": [6.33, 3.31, 10.9], "O59": [7.68, 2.31, 1.05], "O60": [2.59, 1.5, 1.78], "O61": [9.4, 1.88, 2.96], "O62": [0.28, 10.85, 7.5], "O63": [10.07, 9.74, 1.39], "O64": [10.69, 11.66, 10.21], "O66": [6.92, 0.81, 11.38], "O67": [11.06, 5.49, 2.27], "O68": [4.48, 2.43, 3.52], "O69": [4.59, 10.66, 11.64], "O70": [7.31, 10.74, 5.16], "O71": [1.44, 2.72, 11.29], "O72": [7.67, 8.26, 5.77], "Si76": [10.58, 10.97, 11.8], "Si77": [1.47, 1.17, 0.51], "Si78": [5.28, 9.85, 10.45], "Si79": [6.74, 4.29, 6.8], "Si80": [5.77, 2.37, 4.51], "Si82": [4.0, 9.62, 3.23], "Si84": [8.21, 2.81, 2.48], "Si85": [7.37, 6.75, 5.3], "Si87": [3.11, 10.59, 0.44], "Si88": [1.58, 11.47, 8.22], "Si89": [3.96, 2.3, 1.95], "Si90": [10.99, 9.43, 6.82], "Si91": [0.25, 3.32, 10.44], "Si92": [3.95, 9.98, 7.61], "Si95": [1.32, 9.59, 10.66], "Si96": [1.26, 8.59, 4.23], "Si97": [10.03, 1.11, 9.27], "Si98": [6.45, 1.84, 0.12], "Si99": [9.53, 5.62, 1.8], "Si100": [1.09, 5.75, 3.01], "Si102": [8.43, 9.59, 5.22], "Si103": [5.88, 7.13, 2.55], "Si105": [10.4, 9.95, 2.93], "Si106": [3.67, 5.37, 1.34], "Si107": [6.82, 4.48, 9.91], "Ca108": [8.7, 8.26, 0.4]}}, {"charge": "−2", "unpaired_electrons": 0, "lowest_of_the_charges_tried_at_fermi_levels": "above 3.38 eV", "formation_energy_in_r2scan_ev": 9.86, "correction_included_in_hse06_ev": 1.13, "bonds_of_the_added_Ca": "O at 2.13, O at 2.17, O at 2.29, O at 2.57, O at 2.59 Å", "unpaired_electrons_tried_in_either_method": [0], "starts": {"HSE06": 2, "r²SCAN": 12}, "largest_force_ev_per_angstrom": 0.028, "relaxed_positions_of_atoms_that_moved_over_0.15_angstrom": {"O1": [2.2, 9.69, 11.95], "O2": [2.6, 9.19, 4.34], "O3": [10.25, 2.25, 10.37], "O4": [1.46, 4.44, 3.95], "O5": [5.76, 3.43, 5.75], "O6": [4.64, 8.2, 3.15], "O7": [4.81, 10.68, 4.04], "O8": [11.1, 9.46, 11.21], "O9": [1.08, 7.0, 3.98], "O12": [5.06, 10.23, 6.56], "O13": [10.3, 5.57, 7.25], "O15": [6.65, 6.69, 3.76], "O16": [9.02, 9.5, 3.78], "O17": [3.62, 6.56, 9.17], "O18": [0.28, 9.32, 3.11], "O19": [5.16, 1.69, 1.01], "O20": [6.74, 10.41, 10.29], "O21": [9.42, 9.96, 6.31], "O23": [4.47, 10.32, 9.06], "O24": [0.23, 2.08, 4.13], "O25": [6.53, 5.91, 6.29], "O27": [5.03, 5.88, 2.05], "O28": [6.48, 4.14, 8.3], "O29": [11.52, 11.54, 0.5], "O30": [0.39, 8.9, 5.66], "O31": [5.97, 5.84, 10.2], "O32": [1.2, 6.7, 7.96], "O33": [1.63, 1.27, 7.93], "O34": [3.71, 3.81, 1.24], "O35": [8.81, 10.95, 11.62], "O36": [2.79, 0.56, 11.75], "O37": [7.05, 2.75, 3.59], "O38": [0.23, 1.88, 1.47], "O39": [8.39, 0.76, 9.22], "O40": [8.29, 3.98, 6.48], "O41": [9.3, 7.07, 2.4], "O43": [11.01, 4.49, 11.13], "O44": [3.31, 10.25, 2.05], "O45": [5.17, 8.27, 10.48], "O46": [10.45, 4.11, 5.05], "O47": [10.63, 11.48, 3.5], "O48": [3.12, 8.57, 7.64], "O49": [6.56, 7.95, 1.34], "O51": [8.85, 6.17, 5.16], "O52": [1.68, 8.19, 9.92], "O53": [10.52, 8.2, 7.89], "O55": [5.7, 0.94, 5.13], "O56": [10.51, 1.71, 7.83], "O57": [2.39, 5.96, 1.98], "O58": [6.31, 3.31, 10.81], "O59": [7.65, 2.47, 1.01], "O60": [2.58, 1.54, 1.75], "O61": [9.36, 1.85, 2.89], "O62": [0.17, 10.84, 7.45], "O63": [10.0, 9.86, 1.39], "O64": [10.62, 11.63, 10.15], "O65": [0.79, 3.57, 8.92], "O66": [6.94, 0.84, 11.41], "O67": [11.22, 5.26, 2.19], "O68": [4.46, 2.52, 3.45], "O69": [4.58, 10.62, 11.67], "O70": [7.22, 10.84, 5.17], "O71": [1.45, 2.69, 11.27], "O72": [7.48, 8.32, 5.64], "Si76": [10.51, 10.95, 11.77], "Si77": [1.45, 1.14, 0.48], "Si78": [5.22, 9.88, 10.41], "Si79": [6.72, 4.34, 6.71], "Si80": [5.73, 2.42, 4.46], "Si81": [9.49, 4.96, 6.0], "Si82": [3.85, 9.56, 3.37], "Si84": [8.21, 2.88, 2.46], "Si85": [7.36, 6.78, 5.17], "Si86": [10.96, 6.68, 8.21], "Si88": [1.46, 11.45, 8.19], "Si89": [3.94, 2.35, 1.89], "Si90": [10.82, 9.4, 6.85], "Si91": [0.24, 3.3, 10.44], "Si92": [3.86, 10.03, 7.61], "Si93": [4.66, 6.75, 10.41], "Si95": [1.27, 9.57, 10.66], "Si96": [1.1, 8.59, 4.26], "Si97": [9.98, 1.11, 9.25], "Si98": [6.46, 1.9, 0.08], "Si102": [8.29, 9.65, 5.2], "Si103": [5.79, 7.25, 2.5], "Si105": [10.33, 10.01, 2.94], "Si106": [3.72, 5.4, 1.27], "Si107": [6.82, 4.51, 9.86], "Ca108": [8.58, 8.21, 0.71]}}], "notes_on_the_results": {"warnings": ["HSE06 often shares a hole between two O in silica, as at five of our six sites of Al there, where spin resonance finds it on one."]}}